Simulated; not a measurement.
{"formula": "Zr5NbC5", "space_group": "C2/m", "property": "surface energy and work function", "of": {"face": "(0 0 1)", "termination": "half a plane of Zr, with ZrC at 1.07 Å beneath it as cut"}, "method": {"name": "r²SCAN on a slab", "program": "dft", "known_error": "In our r²SCAN tests, work functions were 0.2 eV too low on average and up to 0.7 (37 faces of 16 crystals), and five elements' mean surface energies within 21% of measurement; compounds' are untested."}, "notes": ["The surface stress is rough: in our test on one face of a metal, it went from 0.8 to 1.9 N/m with the mesh and the thickness.", "The cut leaves half of one plane on each side, and a face that ends in a whole plane can have very different values.", "The cut breaks 37.1 Zr–Zr (3.21 to 3.43 Å), 16.5 Zr–C (2.32 to 2.35 Å) and 4.1 Zr–Nb (3.30 Å) bonds per nm², for the two new faces together.", "The slab is bare and stoichiometric. A learned potential (PET-OMat) chose its cut and starting positions, from which r²SCAN relaxed it. A reconstruction may have been missed, and no other thickness was tried."], "structure": {"cell": {"a": 10.405, "b": 4.664, "c": 6.608, "beta": 108.45}, "sites": [["Zr", "2a", 0, 0, 0], ["Zr", "4i", 0.3252, 0, 0.1718], ["Zr", "4i", 0.3301, 0, 0.6549], ["Nb", "2c", 0, 0, 0.5], ["C", "2d", 0, 0.5, 0.5], ["C", "4i", 0.1635, 0, 0.8295], ["C", "4i", 0.1659, 0, 0.336]], "relaxed_in": "r²SCAN", "starting_structure": "a calculated one from the Alexandria database", "slab": {"atoms": 44, "thickness_A": 12.5, "surface_cell": {"a": 4.66, "b": 10.41, "gamma": 90.0}}}, "values": {"surface_energy_J_per_m2": 2.37, "work_function_eV": 2.8, "tensile_surface_stress_averaged_over_directions_N_per_m": 1.3, "outer_atoms_move_out_from_slab_middle_A": {"Zr": -0.19}}, "ground_state": {"method": "r²SCAN", "program": "dft", "energy_above_hull_meV_per_atom": 66, "magnetic_order": "none"}, "notes_on_the_results": {"notes": ["Another cut of this face gives 2.32 J/m², as the mean of its two sides."]}, "run_times": {"this_property": ["The learned potential PET-OMat, first guess at the structure, which DFT may not use (11 atoms): 9 s on 4 vCPUs (AMD EPYC).", "The learned potential PET-OMat, screening and relaxations of candidate slabs, 3 runs (at most 112 atoms): from 30 s (1 face) to 2.7 min (15 faces) on 16 vCPUs, summing to 4.2 min.", "r²SCAN relaxation in a fixed cell (55 atoms, 24 k-points, cell with vacuum, 5 steps): 52 s on 16 vCPUs (AMD EPYC).", "r²SCAN single point (55 atoms, 54 k-points, cell with vacuum): 34 s on 16 vCPUs (AMD EPYC).", "r²SCAN single point, 6 runs: from 95 s (22 atoms, 792 k-points) to 5.5 min (44 atoms, 72 k-points, cell with vacuum) on 4 vCPUs, summing to 16 min.", "r²SCAN single point (22 atoms, 144 k-points, cell with vacuum): 39 s on 16 vCPUs (AMD EPYC).", "r²SCAN relaxation in a fixed cell (22 atoms, 64 k-points, cell with vacuum, 6 steps): 5 s on one H100 GPU.", "r²SCAN relaxation in a fixed cell, 2 runs (cell with vacuum): 55 s (44 atoms, 32 k-points, 6 steps) and 73 s (33 atoms, 64 k-points, 7 steps) on 16 vCPUs (AMD EPYC).", "Together these used 3.3 vCPU-hours and 5 s of an H100.", "These runs were for 4 cuts of its faces together."]}}